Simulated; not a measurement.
{"formula": "TlCuPdF5", "space_group": "Imma", "property": "a calculation that gave no result", "of": {"calculation": "magnetocrystalline anisotropy", "settings": {"functional": "r2SCAN", "self-consistent": false}}, "method": {"name": "magnetocrystalline anisotropy, for the crystal as relaxed in r²SCAN+U (U = 3 eV on Cu)", "program": "dft"}, "notes": ["The remaining notes are on the crystal's structure and ground state.", "In our tests on five chlorides and bromides, the gap in r²SCAN with a U was up to 1.5 eV too narrow. We have tested no fluoride, whose gap may be several eV too narrow.", "r²SCAN+U can choose the wrong magnetic order, or give one to a crystal that really has none.", "Where Cu is beyond divalent, the gap and the moments can be false: r²SCAN with a U gave both to LaCuO₃, whose films are paramagnetic metals (Wang et al., arXiv:2504.07369, 2025)."], "structure": {"cell": {"a": 6.309, "b": 7.235, "c": 10.85}, "sites": [["Tl", "4e", 0, 0.25, 0.5849], ["Cu", "4a", 0, 0, 0], ["Pd", "4c", 0.25, 0.25, 0.25], ["F", "4e", 0, 0.25, 0.9444], ["F", "16j", 0.2467, 0.0579, 0.1207]], "relaxed_in": "r²SCAN+U (U = 3 eV on Cu)", "starting_structure": "a calculated one, made by putting other elements into a structure from the Materials Project or the Crystallography Open Database and relaxing it with the learned potential PET-OMat"}, "ground_state": {"method": "r²SCAN+U", "program": "dft", "energy_above_hull_meV_per_atom": 19, "magnetic_order": "antiferromagnetic"}, "notes_on_the_results": {"notes": ["The anisotropy is not settled, since r²SCAN loses the gap that the crystal has in its ground state; and since the spins' response to spin–orbit coupling could not be solved in second variation. The finest k-mesh has 180 points, with a smearing of 0.1 eV."]}, "run_times": {"this_calculation": ["r²SCAN single point with force-theorem magnetic anisotropy, stopped by an error (16 atoms, 75 k-points, spin-polarised): 80 s on 16 vCPUs (AMD EPYC).", "r²SCAN single point, 2 runs (16 atoms, spin-polarised): 11 s (75 k-points) and 19 s (180 k-points) on 16 vCPUs (AMD EPYC).", "pymatgen, Ewald sums of magnetic dipoles: 1 s on 4 vCPUs (Intel Xeon).", "Together these used 29 vCPU-minutes."]}}